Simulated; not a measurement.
{"formula": "MnOF", "space_group": "C2/m", "property": "a calculation that gave no result", "of": {"calculation": "magnetocrystalline anisotropy", "settings": {"functional": "r2SCAN", "self-consistent": false}}, "method": {"name": "magnetocrystalline anisotropy, for the crystal as relaxed in r²SCAN+U (U = 1.7 eV on Mn)", "program": "dft"}, "notes": ["The remaining notes are on the crystal's structure and ground state.", "In our tests on oxides, the gap in r²SCAN with a U missed measured ones by 0.5 eV on average, and was about as often too wide as too narrow.", "r²SCAN+U can choose the wrong magnetic order, or give one to a crystal that really has none.", "With a U, an order of the d orbitals can distort a crystal far more than it really does."], "caution": "The crystal's structure or ground state is in some doubt; see the notes after the results.", "structure": {"cell": {"a": 7.291, "b": 6.154, "c": 2.985, "beta": 92.3}, "sites": [["Mn", "2a", 0, 0, 0], ["Mn", "2d", 0, 0.5, 0.5], ["O", "4g", 0, 0.3028, 0], ["F", "4i", 0.1884, 0, 0.4759]], "relaxed_in": "r²SCAN+U (U = 1.7 eV on Mn)", "starting_structure": "a calculated one from the Materials Project"}, "ground_state": {"method": "r²SCAN+U", "program": "dft", "energy_above_hull_meV_per_atom": 11, "magnetic_order": "antiferromagnetic", "kind_of_order_is_decided_in_this_method": false}, "notes_on_the_results": {"notes": ["The anisotropy is not settled, since the spins' response to spin–orbit coupling comes out unstable. An unstable response may be the method's fault, or the calculated collinear order may be no minimum.", "The remaining notes are on the crystal's structure and ground state.", "The crystal's relaxation began in space group Cmmm with 6 atoms in the primitive cell, and didn't keep that symmetry.", "The magnetic order is undecided, since the lowest states are too close to rank with confidence.", "In rougher runs, whose k-points may differ, another magnetic order has nearly the lowest one's energy, and a gap in r²SCAN+U that is about 0.3 eV wider."]}, "run_times": {"this_calculation": ["r²SCAN single point with force-theorem magnetic anisotropy, stopped by an error, 3 runs (12 atoms, 64 k-points, spin-polarised): 17 to 34 s each on 16 vCPUs (AMD EPYC), summing to 74 s."]}}